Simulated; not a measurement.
{"formula": "Y2CuGe6", "space_group": "Amm2", "property": "orbital make-up of the electronic states", "method": {"name": "r²SCAN, with Löwdin's projections of the states", "program": "our DFT code", "known_error": "In our tests on 61 crystals, our DFT code and VASP agreed within 0.05 eV on a centre and 1 point on a share nine times in ten, but another choice of orbitals often changes a share by 10 to 60% of itself, and typically moves a centre by 0.1 eV, or by 0.3 for an early metal's d and 0.7 for a metal's p."}, "notes": ["Our DFT code projects the states on free atoms' orbitals, made orthogonal by Löwdin's method, and our own script averages over energy, so counts and shares are approximate.", "A shell's centre is the mean energy of the middle 80% of its filled states, over all its element's atoms, and its marks are the means around their 10% and 90% points. Its count includes its share of the bonds, so a formally empty shell has one too.", "Energies are from the Fermi level, and states are counted down to −12 eV, or −17 for Y 4d, Ge 4s and Ge 4p. A shell may have gaps between its marks, so its centre is a mean and needn't be a level. Weight in a distant band can pull a mark far out, and the centre too.", "Densities of states are of both spins, and are converged to about 5%, except beside narrow peaks and in dips. Those at the Fermi level are averaged over about 0.1 eV, so beside a steep edge they take in its tail.", "The rest of the states lies in shells that aren't named, such as most elements' outer s, or in no orbital, as between the atoms. Most metals' empty p shells aren't projected on, so their neighbours' counts and shares take in part of that weight.", "The d shell of Y is wide enough to take in part of the neighbours' states, so its weight in the filled states and at the Fermi level can be too high.", "The remaining notes are on the crystal's structure and ground state.", "A real form can lie above another if it is made at high pressure or temperature. DFT can also misrank two forms, as r²SCAN puts rutile above anatase, and hcp Co above bcc."], "caution": "The crystal's structure or ground state is in some doubt; see the notes after the results.", "structure": {"cell": {"a": 4.095, "b": 4.009, "c": 21.33}, "sites": [["Y", "2a", 0, 0, 0], ["Y", "2a", 0, 0, 0.3347], ["Cu", "2b", 0.5, 0, 0.5564], ["Ge", "2a", 0, 0, 0.6155], ["Ge", "2a", 0, 0, 0.7307], ["Ge", "2b", 0.5, 0, 0.1163], ["Ge", "2b", 0.5, 0, 0.2319], ["Ge", "2b", 0.5, 0, 0.4479], ["Ge", "2b", 0.5, 0, 0.8768]], "relaxed_in": "r²SCAN", "starting_structure": "a calculated one from the Materials Project"}, "values": {"filled_shells": {"Y 4d": {"electrons_per_atom": 2.2, "centre_eV": -2.9, "lower_mark_eV": -8.6, "upper_mark_eV": -0.6}, "Cu 3d": {"electrons_per_atom": 9.7, "centre_eV": -4.42, "lower_mark_eV": -5.4, "upper_mark_eV": -3.1}, "Ge 4s": {"electrons_per_atom": 1.4, "centre_eV": -8.84, "lower_mark_eV": -11.7, "upper_mark_eV": -3.9}, "Ge 4p": {"electrons_per_atom": 2.7, "centre_eV": -3.54, "lower_mark_eV": -8.5, "upper_mark_eV": -1.1}}, "states_at_the_fermi_level_per_eV_per_atom": 0.22, "mean_states_per_eV_per_atom_in_ranges_from_the_fermi_level": {"−1.5 to 0 eV": 0.33, "−0.3 to 0 eV": 0.25, "0 to 0.3 eV": 0.2, "0 to 1.5 eV": 0.34}, "shares_at_the_fermi_level_percent": {"Ge 4p": 54, "Y 4d": 31, "Ge 4s": 8, "Cu 3d": 3, "the rest": 4}, "states_at_the_fermi_level_per_eV_per_atom_of_its_element": {"Y 4d": 0.3, "Cu 3d": 0.067, "Ge 4s": 0.024, "Ge 4p": 0.17}}, "ground_state": {"method": "r²SCAN", "program": "our DFT code", "energy_above_hull_meV_per_atom": 67, "magnetic_order": "none"}, "notes_on_the_results": {"notes": ["Within 1.5 eV of the Fermi level the density of states, per eV and atom and averaged over about 0.1 eV, is highest (0.52) at the lower end of that range. Within 1.5 eV of the Fermi level it is lowest (0.19) at +0.15 eV.", "The remaining notes are on the crystal's structure and ground state.", "The crystal lies 67 meV per atom above another structure of this formula, one built by analogy with a form of Dy₂PdGe₆, in space group Cmce."]}, "run_times": {"this_property": ["Our DFT code, r²SCAN single point with density of states (9 atoms, 9×9×9 k-mesh, 4,624-point k-mesh for the density of states): 88 s on 16 vCPUs (AMD EPYC)."]}}